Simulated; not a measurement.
{"material": "amorphous SiO₂/largely crystalline HfO₂ with an oxide layer of 75% Ge and 25% B", "family": "dipole layers between amorphous silica and largely crystalline hafnia", "design": {"dopant": "Ge", "codopant": "B", "share": 25}, "added_cations_1e14_per_cm2": {"B": 1.81, "Ge": 5.44}, "method": "Learned potentials made this structure. NEP89 quenched the two films, and PET-MAD relaxed them, and then, with every mass set to 25 u, melted the middle of the stack at 5000 K, held it at 3200 K for 4.5 ps, cooled it to 1400 K in 9 ps and then to 100 K, and relaxed it. r²SCAN at 500 eV (PAW, Γ point, dipole correction) then relaxed it for up to 12 steps, towards 0.12 eV/Å. Atoms tagged 0 stayed where the potentials put them, and those tagged 2 moved as one body. The undoped stacks' and crystalline oxides' values were calculated beforehand in the DFT code, with the same PAW files. A threshold shift is the vacuum step of a blank, which is the same stack with a layer of HfO₂, less this stack's.", "check_against_measurements": "This method missed its check: for six elements, differences between mean shifts were 0.32 V off, where 0.25 was allowed and predicting no change gives 0.44. That supports a large change's direction, and not its size. The other quantities are unchecked. No measured shift was compared for B. No measured shift was compared for Ge.", "limits": "There is no silicon channel, gate metal or fixed charge, and the layer was put at the interface by hand. The potentials have no explicit long-range electrostatics. PET-MAD's energies favour large dipoles more than r²SCAN's do, so it probably exaggerates differences between layers. The slab's free faces can set its gap. The melt's height is fixed by an assumed volume for each oxide, which the added thickness mostly repeats.", "note": "This is one small glass. Its step scatters from glass to glass by 0.6 to 1.2 V, depending on the layer, so only the mean of many is a prediction. A state's shares are as the DFT code divides it among the atoms, and another division would give other shares.", "zero_of_the_shifts": "The blank only adds HfO₂ to HfO₂, which should shift nothing, yet its vacuum step lies 0.26 ± 0.05 V from that of the stack with no layer, for an unknown cause. So the zero of these shifts is unsure by about that much, and those from the blank were mostly more negative than the measured ones. This layer's mean shift is negative from the blank and positive from the stack with no layer, so the calculation doesn't show which way it moves a threshold.", "threshold_shift_of_all_cells_V": {"mean": -0.161, "standard_error": 0.087, "cells": 124, "mean_from_the_stack_with_no_layer": 0.099}, "r2SCAN": {"vacuum_step_hafnia_less_silica_eV": -1.203, "slab_gap_eV": 4.283, "highest_filled_state_shares": {"O": 0.95, "Si": 0.03, "Hf": 0.02, "B": 0.0, "Ge": 0.0}, "lowest_empty_state_shares": {"O": 0.59, "Si": 0.04, "Hf": 0.14, "B": 0.0, "Ge": 0.23}, "threshold_shift_V": -0.693, "largest_force_left_eV_per_angstrom": 0.054, "dopants": {"B": {"effective_coordination_number": 3.47, "oxygen_bond_angstrom": 1.423, "share_of_its_oxygens_on_Si": 0.0, "share_of_its_oxygens_on_Hf": 0.86}, "Ge": {"effective_coordination_number": 4.0, "oxygen_bond_angstrom": 1.751, "share_of_its_oxygens_on_Si": 0.38, "share_of_its_oxygens_on_Hf": 0.43}}, "Si_O_Si_bridges": 42, "oxygens_on_one_Si": 12, "O_O_bonds": 0}, "structure_from_the_learned_potentials": {"cell_angstrom": [10.5, 10.5, 29.0], "elements": "O O O O Si Si O Si Si Si Si O O Si O O O O Si O O O Si O O O Si Si O Si Si Si Si O O O O Si O O O Si O Si O O O O Si O O O O O O Si Si O Si O O O O O Si O O O O Si O O Hf O O O O O O O O O O O O O O Hf O Hf O Hf O O Hf O O O O O Hf Hf O Hf O O O O O Hf O Hf Hf Hf O Hf O Hf O Hf O O O O O O Hf Hf Hf O Hf O O O Hf Hf Hf O O O O Hf Hf O O O B O Ge O Ge O O O B O O Ge O Ge O Ge O O O O Ge", "tags": "11100110101111110100100100100100010101110111101110000011010011101010010111211112112221122211221212112121222222211222121212121112221211212112111211111111111111111111111", "positions_angstrom": [[7.894, 3.765, 15.261], [7.294, 6.309, 13.299], [5.426, 7.81, 14.983], [1.158, 9.436, 7.268], [10.282, 9.322, 8.074], [5.897, 6.501, 12.536], [0.257, 3.34, 12.466], [3.871, 9.848, 6.582], [8.733, 6.766, 13.893], [7.702, 5.45, 6.534], [4.552, 10.487, 9.227], [3.658, 6.497, 10.369], [1.093, 6.692, 10.702], [0.765, 10.013, 13.3], [4.878, 10.311, 13.226], [5.281, 3.577, 11.666], [6.388, 6.367, 6.334], [1.233, 8.564, 12.702], [8.786, 3.986, 8.927], [4.925, 8.612, 6.412], [0.534, 1.688, 10.087], [4.45, 1.598, 8.904], [5.206, 7.167, 7.095], [8.627, 0.505, 10.148], [5.641, 7.363, 8.66], [8.546, 9.056, 5.494], [0.769, 7.09, 12.274], [4.771, 2.083, 7.39], [7.656, 3.997, 5.799], [2.261, 5.686, 10.193], [1.164, 9.407, 5.656], [3.706, 4.853, 7.99], [9.131, 0.048, 5.897], [4.971, 4.833, 9.016], [3.899, 6.18, 7.055], [7.737, 3.611, 10.135], [9.299, 10.493, 7.527], [6.785, 3.009, 11.298], [6.788, 9.559, 11.466], [5.075, 7.886, 12.373], [9.624, 7.906, 7.614], [10.187, 0.345, 10.522], [1.633, 6.002, 13.121], [7.077, 0.177, 10.321], [4.244, 9.902, 10.712], [0.422, 7.996, 5.248], [2.107, 4.247, 11.034], [6.237, 6.131, 10.977], [5.187, 6.251, 9.781], [3.931, 3.467, 7.159], [6.352, 2.299, 7.258], [4.395, 0.877, 6.347], [0.125, 0.099, 5.191], [2.744, 9.601, 5.397], [6.394, 1.51, 10.882], [7.222, 2.756, 14.223], [9.46, 7.758, 5.978], [10.392, 0.167, 12.094], [7.792, 2.586, 6.605], [8.871, 6.288, 5.758], [4.864, 5.502, 13.275], [6.186, 10.225, 9.02], [10.204, 4.305, 9.623], [8.246, 1.367, 5.615], [5.234, 9.418, 11.937], [8.867, 2.793, 7.816], [7.642, 3.086, 12.667], [2.251, 5.004, 8.689], [7.91, 5.144, 8.139], [4.725, 3.896, 13.166], [3.472, 9.816, 8.17], [0.132, 9.557, 9.638], [7.49, 9.362, 18.467], [0.607, 9.561, 20.378], [1.499, 9.482, 23.807], [3.868, 1.034, 17.991], [5.61, 6.23, 19.356], [2.91, 8.67, 14.938], [8.383, 5.685, 20.205], [6.742, 5.984, 23.809], [1.717, 8.24, 18.88], [7.259, 9.837, 16.409], [1.814, 7.732, 21.99], [9.557, 9.487, 23.757], [9.553, 5.991, 23.764], [6.591, 0.9, 18.557], [6.869, 7.47, 17.25], [5.594, 0.734, 23.378], [4.344, 4.241, 21.797], [8.186, 5.987, 22.287], [8.417, 9.755, 20.214], [4.592, 4.419, 19.667], [4.344, 0.734, 21.792], [7.07, 4.236, 21.994], [7.459, 5.975, 18.481], [7.068, 0.735, 21.993], [0.606, 5.832, 19.879], [4.3, 5.994, 23.755], [1.399, 0.32, 18.657], [8.47, 2.49, 19.993], [5.598, 4.236, 23.381], [4.782, 0.614, 19.733], [7.068, 7.736, 21.996], [2.078, 2.289, 18.512], [1.817, 0.734, 21.989], [9.596, 0.735, 21.803], [9.556, 2.485, 23.758], [6.743, 9.486, 23.809], [1.814, 4.238, 21.984], [2.932, 9.483, 22.273], [4.301, 9.486, 23.746], [9.695, 4.099, 16.033], [9.027, 0.446, 15.779], [0.351, 0.734, 23.384], [9.595, 4.238, 21.804], [5.594, 7.735, 23.382], [10.393, 10.066, 14.642], [0.352, 4.234, 23.385], [3.288, 5.944, 15.806], [0.349, 7.732, 23.388], [3.142, 2.43, 20.163], [1.498, 5.98, 23.808], [5.629, 9.24, 19.484], [1.499, 2.487, 23.801], [3.268, 5.95, 20.147], [1.009, 4.073, 14.936], [2.582, 4.188, 16.261], [2.934, 5.985, 22.276], [8.184, 9.486, 22.286], [4.301, 2.486, 23.746], [9.974, 0.624, 19.676], [6.742, 2.485, 23.805], [0.416, 2.493, 19.675], [9.148, 0.07, 17.913], [8.186, 2.485, 22.284], [10.44, 7.653, 19.839], [2.933, 2.487, 22.271], [1.05, 3.974, 17.54], [5.597, 2.526, 20.202], [9.596, 7.732, 21.803], [8.304, 8.18, 14.639], [9.97, 4.31, 19.656], [4.029, 7.724, 19.453], [4.343, 7.734, 21.794], [2.66, 2.097, 16.36], [6.486, 4.056, 18.401], [3.637, 1.175, 16.641], [9.444, 5.854, 14.98], [6.922, 8.282, 15.694], [8.852, 7.706, 18.633], [3.535, 10.194, 14.318], [2.14, 0.38, 13.525], [4.087, 7.959, 17.524], [7.688, 1.256, 14.565], [1.742, 9.587, 19.407], [3.116, 9.668, 20.07], [9.828, 2.126, 16.258], [0.596, 3.293, 10.746], [3.591, 3.906, 18.032], [6.966, 2.519, 19.105], [3.164, 3.59, 13.594], [1.546, 4.268, 13.262], [4.271, 0.443, 15.718], [5.582, 3.037, 14.247], [9.685, 6.993, 12.587], [9.011, 4.726, 17.869], [3.896, 7.558, 15.863]]}, "structure_after_r2SCAN": {"cell_angstrom": [10.5, 10.5, 29.0], "elements": "O O O O Si Si O Si Si Si Si O O Si O O O O Si O O O Si O O O Si Si O Si Si Si Si O O O O Si O O O Si O Si O O O O Si O O O O O O Si Si O Si O O O O O Si O O O O Si O O Hf O O O O O O O O O O O O O O Hf O Hf O Hf O O Hf O O O O O Hf Hf O Hf O O O O O Hf O Hf Hf Hf O Hf O Hf O Hf O O O O O O Hf Hf Hf O Hf O O O Hf Hf Hf O O O O Hf Hf O O O B O Ge O Ge O O O B O O Ge O Ge O Ge O O O O Ge", "tags": "11100110101111110100100100100100010101110111101110000011010011101010010111211112112221122211221212112121222222211222121212121112221211212112111211111111111111111111111", "positions_angstrom": [[7.931, 3.839, 15.302], [7.302, 6.329, 13.294], [5.482, 7.896, 15.031], [1.158, 9.436, 7.268], [10.282, 9.322, 8.074], [5.902, 6.542, 12.544], [0.278, 3.391, 12.504], [3.871, 9.848, 6.582], [8.74, 6.808, 13.875], [7.702, 5.45, 6.534], [4.552, 10.49, 9.233], [3.652, 6.512, 10.366], [1.092, 6.719, 10.695], [0.764, 10.043, 13.318], [4.845, 10.352, 13.248], [5.319, 3.618, 11.696], [6.388, 6.367, 6.334], [1.237, 8.598, 12.712], [8.786, 3.986, 8.927], [4.925, 8.612, 6.412], [0.528, 1.718, 10.112], [4.45, 1.598, 8.904], [5.206, 7.167, 7.095], [8.628, 0.517, 10.167], [5.641, 7.363, 8.66], [8.546, 9.056, 5.494], [0.771, 7.126, 12.266], [4.771, 2.083, 7.39], [7.656, 3.997, 5.799], [2.254, 5.703, 10.186], [1.164, 9.407, 5.656], [3.706, 4.853, 7.99], [9.131, 0.048, 5.897], [4.967, 4.843, 9.023], [3.899, 6.18, 7.055], [7.761, 3.627, 10.159], [9.299, 10.493, 7.527], [6.814, 3.035, 11.33], [6.776, 9.608, 11.507], [5.075, 7.923, 12.403], [9.624, 7.906, 7.614], [10.19, 0.364, 10.532], [1.63, 6.044, 13.12], [7.076, 0.204, 10.346], [4.24, 9.924, 10.724], [0.422, 7.996, 5.248], [2.104, 4.272, 11.034], [6.228, 6.175, 10.982], [5.178, 6.263, 9.786], [3.931, 3.467, 7.159], [6.352, 2.299, 7.258], [4.395, 0.877, 6.347], [0.125, 0.099, 5.191], [2.744, 9.601, 5.397], [6.406, 1.546, 10.9], [7.248, 2.824, 14.271], [9.46, 7.758, 5.978], [10.4, 0.191, 12.104], [7.792, 2.586, 6.605], [8.871, 6.288, 5.758], [4.865, 5.55, 13.281], [6.187, 10.238, 9.046], [10.204, 4.309, 9.625], [8.246, 1.367, 5.615], [5.22, 9.456, 11.966], [8.867, 2.793, 7.816], [7.669, 3.109, 12.704], [2.251, 5.004, 8.689], [7.91, 5.144, 8.139], [4.748, 3.943, 13.186], [3.472, 9.816, 8.17], [0.131, 9.58, 9.636], [7.619, 9.444, 18.523], [0.74, 9.661, 20.454], [1.644, 9.581, 23.866], [3.988, 1.122, 18.045], [5.729, 6.317, 19.42], [2.928, 8.672, 14.984], [8.506, 5.773, 20.261], [6.887, 6.082, 23.869], [1.834, 8.342, 18.933], [7.359, 9.89, 16.464], [1.959, 7.83, 22.05], [9.702, 9.586, 23.817], [9.698, 6.09, 23.824], [6.714, 0.994, 18.611], [6.982, 7.523, 17.282], [5.739, 0.833, 23.438], [4.489, 4.34, 21.856], [8.331, 6.086, 22.347], [8.548, 9.85, 20.267], [4.708, 4.501, 19.72], [4.489, 0.833, 21.851], [7.214, 4.335, 22.054], [7.571, 6.061, 18.544], [7.214, 0.834, 22.053], [0.717, 5.936, 19.938], [4.445, 6.093, 23.814], [1.519, 0.411, 18.715], [8.589, 2.595, 20.047], [5.743, 4.334, 23.441], [4.91, 0.71, 19.787], [7.213, 7.835, 22.056], [2.195, 2.38, 18.584], [1.962, 0.833, 22.049], [9.741, 0.834, 21.863], [9.701, 2.584, 23.818], [6.888, 9.585, 23.869], [1.959, 4.337, 22.044], [3.077, 9.582, 22.333], [4.446, 9.585, 23.806], [9.738, 4.186, 16.061], [9.083, 0.532, 15.827], [0.496, 0.832, 23.444], [9.74, 4.337, 21.864], [5.738, 7.834, 23.442], [10.386, 10.101, 14.658], [0.497, 4.333, 23.445], [3.39, 5.974, 15.814], [0.494, 7.831, 23.448], [3.277, 2.521, 20.221], [1.643, 6.079, 23.868], [5.746, 9.329, 19.52], [1.644, 2.586, 23.86], [3.396, 6.039, 20.207], [1.073, 4.149, 14.99], [2.652, 4.249, 16.325], [3.079, 6.084, 22.336], [8.329, 9.584, 22.345], [4.446, 2.585, 23.805], [10.103, 0.718, 19.738], [6.888, 2.584, 23.865], [0.54, 2.589, 19.749], [9.255, 0.174, 17.963], [8.331, 2.584, 22.344], [10.564, 7.759, 19.895], [3.078, 2.586, 22.331], [1.131, 4.05, 17.601], [5.731, 2.618, 20.268], [9.741, 7.831, 21.863], [8.314, 8.213, 14.624], [10.092, 4.409, 19.698], [4.156, 7.806, 19.501], [4.488, 7.833, 21.853], [2.776, 2.175, 16.411], [6.591, 4.146, 18.456], [3.717, 1.218, 16.699], [9.477, 5.898, 14.951], [6.988, 8.347, 15.735], [8.959, 7.794, 18.701], [3.527, 10.203, 14.366], [2.137, 0.401, 13.58], [4.177, 7.974, 17.566], [7.708, 1.33, 14.647], [1.868, 9.681, 19.474], [3.24, 9.768, 20.13], [9.889, 2.22, 16.26], [0.593, 3.322, 10.776], [3.681, 3.999, 18.091], [7.087, 2.614, 19.153], [3.187, 3.62, 13.575], [1.572, 4.316, 13.302], [4.272, 0.407, 15.788], [5.611, 3.116, 14.289], [9.684, 7.035, 12.564], [9.107, 4.814, 17.91], [3.961, 7.597, 15.901]]}, "run_times": ["melt and quench of 2 cells with the learned potential PET-MAD, 64 runs (167 atoms): 2,628 to 5,734 s each on 4 vCPUs (AMD EPYC, Intel Xeon).", "r²SCAN relaxation, 127 runs (167 atoms): 89 to 947 s each on 16 vCPUs (AMD EPYC, Intel Xeon).", "HSE06 single point, 4 runs (167 atoms): 550 to 1,149 s each on 16 vCPUs (AMD EPYC, Intel Xeon)."]}